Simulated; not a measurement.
{"formula": "Ti4InC", "space_group": "Cmcm", "property": "relaxed structure and formation energy", "method": {"name": "r²SCAN", "program": "dft", "known_error": "On alloys and other crystals with few anions or none in our tests, it missed measured formation enthalpies by 0.05 eV per atom and volumes by 1.5% on average. Its competing phases and elements may have used any of our builds. Put on one zero, their energies agreed within 0.13 meV per atom in nine of ten, but about one magnetic run in fifty ended in another state."}, "notes": ["A learned potential took the relaxation's first steps, and DFT finished it. No distortion of lower symmetry was looked for, except any that an order of spins or orbitals brings, so the crystal may be unstable against one.", "The hull is built from a list of measured and predicted phases of these elements, in the same method. Most of those were relaxed by a learned potential and then loosely by DFT, which in a few left the potential's cell as it was.", "In our tests the cohesive energies of 22 transition metals missed by 0.4 eV per atom on average, and a compound carries its elements' errors in proportion.", "The states at the Fermi level are averaged over about 0.1 eV.", "A label such as Ti1 counts that element's sites, in the structure's order.", "The formation energy is relative to ω-Ti (lower in r²SCAN than its usual form), tetragonal In and graphite.", "Our list of phases has no other structure of this formula, so none was compared.", "r²SCAN can give a metal moments that are too large, or that the real one lacks, and can choose the wrong order."], "caution": "Some of these results are doubtful; see the notes after them.", "structure": {"cell": {"a": 4.373, "b": 14.56, "c": 5.946}, "sites": [["Ti", "4a", 0, 0, 0], ["Ti", "4c", 0, 0.3947, 0.25], ["Ti", "8f", 0, 0.2006, 0.5029], ["In", "4c", 0, 0.6077, 0.25], ["C", "4c", 0, 0.9002, 0.25]], "relaxed_in": "r²SCAN", "before_relaxation": {"source": "a calculated one from the Alexandria database", "space_group": "Cmcm", "cell": {"a": 4.423, "b": 14.432, "c": 5.941}, "sites": [["Ti", "4a", 0, 0, 0], ["Ti", "4c", 0, 0.3908, 0.25], ["Ti", "8f", 0, 0.2032, 0.5026], ["In", "4c", 0, 0.6064, 0.25], ["C", "4c", 0, 0.8988, 0.25]]}}, "values": {"formation_energy_eV_per_atom": -0.461, "energy_above_hull_meV_per_atom": 77, "cohesive_energy_eV_per_atom": 5.25, "band_gap_eV": 0.0, "states_at_fermi_level_per_eV_per_atom": 0.65, "unenhanced_sommerfeld_coefficient_mJ_per_K2_per_mol_of_atoms": 1.53, "density_g_per_cm3": 5.58, "volume_Å3_per_atom": 15.77, "magnetic_order": "antiferromagnetic", "kind_of_order_is_decided_in_this_method": true, "net_moment_μB_per_formula_unit": 0.0, "dimensions_of_bonding": 3, "is_polar": false, "nearest_neighbours_Å": {"Ti–C": 2.08, "Ti–In": 2.97}, "neighbours": {"Ti1": "2 C at 2.08 Å (180° apart), 8 Ti (2 at 2.92, 2 at 2.97 and 4 at 3.06 Å) and 4 In at 3.07 Å", "Ti2": "2 C at 2.19 Å (176° apart), 3 In (2 at 2.97 and 1 at 3.10 Å) and 10 Ti (4 at 2.98, 4 at 3.06 and 2 at 3.20 Å)", "Ti3": "1 C at 2.08 Å, 8 Ti at 2.62 to 3.20 Å and 3 In (2 at 2.98 and 1 at 3.15 Å)", "In": "13 Ti at 2.97 to 3.15 Å", "C": "6 Ti (4 at 2.08 and 2 at 2.19 Å) [CTi₆ octahedron]"}, "lowest_mixture_of_other_formulas": [{"formula": "Ti3InC", "space_group": "Pm-3m", "share_of_atoms": 0.833, "formation_energy_eV_per_atom": -0.645, "structure_is_from": "the Materials Project"}, {"formula": "Ti", "share_of_atoms": 0.167}], "energy_above_that_mixture_meV_per_atom": 77}, "notes_on_the_results": {"notes": ["In a separate calculation of its elastic constants at 0 K, a strain lowered the structure's energy, so it came out mechanically unstable. These values are for it undistorted."]}, "run_times": {"relaxation_and_ground_state": ["The learned potential PET-MAD, first guess at the structure, which DFT may not use (12 atoms): 10 s on 4 vCPUs (AMD EPYC).", "r²SCAN single point, 7 runs (12 atoms): from 23 s (162 k-points, light settings) to 81 s (162 k-points, spin-polarised, light settings) on 4 vCPUs (Intel Xeon), summing to 5.9 min.", "r²SCAN single point, 13 runs (spin-polarised): from 7 s (12 atoms, 162 k-points, light settings) to 46 s (12 atoms, 480 k-points) on 16 vCPUs, summing to 5.2 min.", "r²SCAN relaxation, 3 runs (12 atoms, 200 k-points): from 20 s (spin-polarised, 5 steps) to 26 s (6 steps) on 16 vCPUs, summing to 67 s.", "r²SCAN single point (24 atoms, 100 k-points, spin-polarised, light settings): 27 s on 16 vCPUs (AMD EPYC).", "r²SCAN relaxation, 2 runs (12 atoms, 200 k-points, spin-polarised, 9 steps): 5.3 to 6.0 min each on 16 vCPUs (Intel Xeon).", "r²SCAN single point with band energies (12 atoms, 480 k-points, bands at 316 k-points, spin-polarised): 66 s on 16 vCPUs (Intel Xeon).", "Together these used 5.5 vCPU-hours."]}}